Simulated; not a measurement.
{"formula": "Y2Rh2Zn", "space_group": "Immm", "property": "plasma frequency and Fermi velocity", "method": {"name": "r²SCAN", "program": "The DFT code and BoltzTraP2 26.3.1", "known_error": "In our tests on 28 metals, its plasma frequencies missed the measured ones by 13% in the median and were mostly too high, most of all in the magnets Fe and FeSn, at 1.7 and 2.6 times the measured."}, "notes": ["BoltzTraP2 interpolated the bands from 911 irreducible k-points. The sums over the Fermi surface are at 300 K, without spin–orbit coupling. The plasma frequency is Drude's, unscreened. All electrons are taken to have one mean free path λ, which isn't calculated. Correlations that make electrons heavier are left out."], "structure": {"cell": {"a": 4.106, "b": 5.864, "c": 8.218}, "sites": [["Y", "4i", 0, 0, 0.2978], ["Rh", "4g", 0, 0.2625, 0], ["Zn", "2b", 0, 0.5, 0.5]], "relaxed_in": "r²SCAN", "starting_structure": "a calculated one from the Open Quantum Materials Database"}, "values": {"plasma_frequency_eV": 4.24, "rms_fermi_velocity_1e5_m_per_s": 5.27, "resistivity_times_mean_free_path_1e-16_ohm_m2": 15.1, "lowest_plasma_frequency_eV": 3.62, "highest_plasma_frequency_eV": 5.22, "resistivity_times_mean_free_path_along_best_axis_1e-16_ohm_m2": 10.2, "resistivity_times_mean_free_path_along_worst_axis_1e-16_ohm_m2": 19.9}, "ground_state": {"method": "r²SCAN", "program": "dft", "energy_above_hull_meV_per_atom": 0, "magnetic_order": "none"}, "notes_on_the_results": {"notes": ["The plasma frequency is 5.22 eV along a, 3.68 along c and 3.62 along b, with a root mean square of 4.24. On their own k-mesh, these sums have 0.49 states per eV and atom at the Fermi level.", "The resistivity times λ is 10.2 × 10⁻¹⁶ Ω m² along a, 19.8 along b and 19.9 along c, with a harmonic mean of 15.1."]}, "run_times": {"this_property": ["r²SCAN single point with band energies, 4 runs (5 atoms, 576 k-points): from 13 s (bands at 136 k-points) to 34 s (bands at 331 k-points) on 4 vCPUs (AMD EPYC), summing to 85 s.", "r²SCAN single point with band energies (5 atoms, 576 k-points, bands at 911 k-points): 13 s on 16 vCPUs (AMD EPYC).", "BoltzTraP2, band interpolation and Boltzmann transport, 3 runs (5 atoms, 4 bands): from 5 s (136 irreducible k-points) to 8 s (911 irreducible k-points) on 4 vCPUs (Intel Xeon), summing to 19 s.", "Together these used 10 vCPU-minutes."]}}